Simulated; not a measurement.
{"formula": "TiV5Mo2", "space_group": "I4/mmm", "property": "plasma frequency and Fermi velocity", "method": {"name": "r²SCAN", "program": "The DFT code and BoltzTraP2 26.3.1", "known_error": "In our tests on 28 metals, its plasma frequencies missed the measured ones by 13% in the median and were mostly too high, most of all in the magnets Fe and FeSn, at 1.7 and 2.6 times the measured."}, "notes": ["BoltzTraP2 interpolated the bands from 1060 irreducible k-points. The sums over the Fermi surface are at 300 K, without spin–orbit coupling. The plasma frequency is Drude's, unscreened. All electrons are taken to have one mean free path λ, which isn't calculated. Correlations that make electrons heavier are left out.", "These are the figures of the magnetic order that is given, and can change much with that order.", "The remaining notes are on the crystal's structure and ground state.", "r²SCAN can give a metal moments that are too large, or that the real one lacks, and can choose the wrong order."], "structure": {"cell": {"a": 6.106, "c": 6.126}, "sites": [["Ti", "2a", 0, 0, 0], ["V", "2b", 0, 0, 0.5], ["V", "8f", 0.25, 0.25, 0.25], ["Mo", "4c", 0, 0.5, 0]], "relaxed_in": "r²SCAN", "starting_structure": "a calculated one from the Alexandria database"}, "values": {"plasma_frequency_eV": 6.31, "rms_fermi_velocity_1e5_m_per_s": 4.38, "resistivity_times_mean_free_path_1e-16_ohm_m2": 6.19, "lowest_plasma_frequency_eV": 6.27, "highest_plasma_frequency_eV": 6.33, "resistivity_times_mean_free_path_along_best_axis_1e-16_ohm_m2": 6.12, "resistivity_times_mean_free_path_along_worst_axis_1e-16_ohm_m2": 6.34, "spin_polarisation_of_current_percent": 9}, "ground_state": {"method": "r²SCAN", "program": "dft", "energy_above_hull_meV_per_atom": 45, "magnetic_order": "ferromagnetic"}, "notes_on_the_results": {"notes": ["The plasma frequency is 6.33 eV in the ab plane and 6.27 along c, with a root mean square of 6.31.", "The resistivity times λ is 6.12 × 10⁻¹⁶ Ω m² in the ab plane and 6.34 along c, with a harmonic mean of 6.19.", "The mean plasma frequency is 4.67 eV for the majority spin and 4.24 eV for the minority spin, which add in squares. In these sums the two spins have 0.45 and 0.69 states per eV and atom, with root-mean-square velocities of 5.17 and 3.78 × 10⁵ m/s. With one relaxation time, the current's spin polarisation is 9%, in favour of the majority spin."]}, "run_times": {"this_property": ["r²SCAN single point with band energies, 8 runs (8 atoms, 768 k-points, spin-polarised): from 12 s (bands at 75 k-points) to 28 s (bands at 530 k-points) on 16 vCPUs (AMD EPYC), summing to 3.0 min.", "BoltzTraP2, band interpolation and Boltzmann transport, 4 runs (8 atoms, 21 bands): from 18 s (453 irreducible k-points) to 29 s (1,060 irreducible k-points) on 4 vCPUs (AMD EPYC), summing to 87 s.", "Together these used 53 vCPU-minutes."]}}